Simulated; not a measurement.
{"formula": "Sr(IO3)2·H2O", "space_group": "C2/c", "property": "relaxed structure and formation energy", "method": {"name": "r²SCAN", "program": "our DFT code", "known_error": "On oxides and halides in our tests, it missed measured formation enthalpies by 0.07 eV per atom and volumes by 1% on average. Its competing phases and elements may have used any of our builds. Put on one zero, their energies agreed within 0.13 meV per atom in nine of ten, but about one magnetic run in fifty ended in another state."}, "notes": ["A learned potential took the relaxation's first steps, and DFT finished it. No distortion of lower symmetry was looked for, except any that an order of spins or orbitals brings, so the crystal may be unstable against one.", "The values with spin–orbit coupling rest on a further run, with no atom moved. All the others leave it out. In our tests on six compounds, our DFT code and VASP differed by 0.01 eV per atom on average in the coupling's effect on the formation energy.", "The hull is built from a list of measured and predicted phases of these elements, in the same method. Most of those were relaxed by a learned potential and then loosely by DFT, which in a few left the potential's cell as it was.", "A label such as O1 counts that element's sites, in the structure's order.", "Our list of phases has no other structure of this formula, so none was compared.", "The gap in r²SCAN is typically 20 to 30% too narrow, by our tests."], "structure": {"cell": {"a": 13.26, "b": 7.738, "c": 8.906, "beta": 133.09}, "sites": [["Sr", "4e", 0, 0.1589, 0.25], ["H", "8f", 0.0269, 0.2384, 0.8618], ["I", "8f", 0.1889, 0.4674, 0.704], ["O", "4e", 0, 0.8338, 0.25], ["O", "8f", 0.0816, 0.3372, 0.0926], ["O", "8f", 0.1437, 0.0667, 0.621], ["O", "8f", 0.183, 0.4132, 0.5001]], "relaxed_in": "r²SCAN", "before_relaxation": {"source": "a measured one from the Crystallography Open Database", "space_group": "C2/c", "cell": {"a": 13.101, "b": 7.748, "c": 8.9, "beta": 132.56}, "sites": [["Sr", "4e", 0, 0.1583, 0.25], ["H", "8f", 0.025, 0.2327, 0.8596], ["I", "8f", 0.1902, 0.4691, 0.7046], ["O", "4e", 0, 0.8332, 0.25], ["O", "8f", 0.0833, 0.3374, 0.0953], ["O", "8f", 0.1418, 0.066, 0.6203], ["O", "8f", 0.1856, 0.4137, 0.5032]]}}, "values": {"formation_energy_eV_per_atom": -1.108, "energy_above_hull_meV_per_atom": 5, "cohesive_energy_eV_per_atom": 3.51, "band_gap_eV": 4.14, "gap_is_direct": false, "least_direct_gap_eV": 4.28, "density_g_per_cm3": 4.53, "volume_Å3_per_atom": 13.9, "magnetic_order": "none", "formation_energy_with_spin_orbit_eV_per_atom": -1.097, "band_gap_with_spin_orbit_eV": 4.09, "least_direct_gap_with_spin_orbit_eV": 4.23, "dimensions_of_bonding": 3, "is_polar": false, "nearest_neighbours_Å": {"H–O": 0.97, "I–O": 1.79, "Sr–O": 2.52}, "neighbours": {"Sr": "9 O (7 at 2.52 to 2.71 and 2 at 3.19 Å) [2 more O at 3.31 Å]", "H": "1 O at 0.97 Å, facing 1 O at 1.82 Å (O–H···O 170°)", "I": "3 O (1 at 1.79, 1 at 1.81 and 1 at 1.83 Å) [IO₃ trigonal pyramid]", "O1": "2 H at 0.97 Å (110° apart) and 1 Sr at 2.52 Å", "O2": "1 H at 1.82 Å (bonded to another atom), 1 I at 1.83 Å and 1 Sr at 2.67 Å", "O3": "1 I at 1.79 Å and 1 Sr at 2.54 Å", "O4": "1 I at 1.81 Å and 2 Sr at 2.71 and 3.19 Å"}, "lowest_mixture_of_other_formulas": [{"formula": "Sr(IO3)2", "space_group": "P-1", "share_of_atoms": 0.625, "formation_energy_eV_per_atom": -1.135}, {"formula": "Sr(IO3)2·6H2O", "space_group": "Fdd2", "share_of_atoms": 0.375, "formation_energy_eV_per_atom": -1.077, "structure_is_by_analogy": true}], "energy_above_that_mixture_meV_per_atom": 5}, "measured": ["Measured at an unlisted temperature: a = 13.101 Å, b = 7.748 Å, c = 8.900 Å and β = 132.56° (Lutz et al., Acta Crystallographica C, 1990; COD 9007783). The relaxed volume is 0.3% larger. In the measured cell, the relaxed fractional coordinates put every atom within 0.05 Å of its measured place.", "Measured on Sr(IO3)2(H2O) (phase not stated): formation enthalpy -1313 kJ/mol.", "Measured on Sr(IO3)2(H2O)1 (phase not stated): formation enthalpy -1310.4 kJ/mol (298 K).", "Measured: volume 13.86 Å³/atom (diffraction)."], "notes_on_the_results": {"notes": ["Through its 9 O, Sr shares edges with 2 Sr, and corners with 8 I. Through its 3 O, I shares corners with 4 Sr.", "The formation energy is relative to fcc Sr (ferromagnetic in r²SCAN, unlike the real metal; the moments lower that metal by about 8 meV per Sr atom), H₂ molecules, solid I₂ and O₂ molecules.", "The relaxed crystal is itself among the listed phases, one from the Materials Project, and the Materials Project or the COD lists a sample in its space group.", "No moments survive from a start with parallel spins.", "The band gap is indirect, from Γ to the zone-boundary point k = (0.5, 0.5, 0). The least direct gap lies at a point near k = (0.36, 0.36, 0). Here k is in the reciprocal axes of the conventional cell."]}, "run_times": {"relaxation_and_ground_state": ["The learned potential PET-MAD, first guess at the structure, which DFT may not use (24 atoms): 11 s on 4 vCPUs (AMD EPYC).", "Our DFT code, r²SCAN single point, 2 runs (24 atoms): 10 s (24 k-points) and 23 s (3×3×3 k-mesh, spin-polarised) on 4 vCPUs (AMD EPYC).", "Our DFT code, r²SCAN single point (24 atoms, 5×5×5 k-mesh): 14 s on 16 vCPUs (AMD EPYC).", "Our DFT code, r²SCAN relaxation (24 atoms, 3×3×3 k-mesh, 8 steps): 10 s on 16 vCPUs (AMD EPYC).", "Our DFT code, r²SCAN single point with band energies, 2 runs (24 atoms, 3×3×3 k-mesh): 7 s (bands at 27 k-points) and 14 s (bands at 76 k-points) on 16 vCPUs (AMD EPYC).", "Our DFT code, r²SCAN+SOC single point with band energies (24 atoms, 24 k-points, bands at 13 k-points): 16 s on 16 vCPUs (AMD EPYC).", "Together these used 19 vCPU-minutes."]}}